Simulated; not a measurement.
{"material": "Cu(111) on B-ended TaB₂(0001) (aluminium diboride structure)", "family": "metal films on borides", "design": {"metal": "Cu(111)", "substrate": "TaB2(0001):B"}, "interface": "Cu(111) on B-ended TaB₂(0001) (aluminium diboride structure)", "metal_structure": "fcc", "model": "A clean film on a clean face, at 0 K. It is strained to a common cell with at least six of its atoms to a layer, and never to a smaller one or a multiple of that, even where the two lattices match, so it usually meets the face at many different sites. The work of adhesion is the work to part them, or twice the metal's surface energy if that is less. The contact angle follows from it by the Young–Dupré equation.", "method": "r²SCAN+rVV10 with PAW at 450 eV, in the DFT code. The learned potential PET-MAD searched for the face's reconstruction and the film's placing, and DFT relaxed the lowest that it found, with the ceramic's lower half held and the film's outer layers rigid. There is no dipole correction. Each material's crystal and surface energy, and an insulator's band edges, were calculated once beforehand, and aren't among this design's timed runs.", "check_against_measurements": {"summary": "The work of adhesion was compared with published wetting, mostly read at second hand (Samsonov 1973, Passerone 2006 and 2007, and others). Nearly all is of liquid drops, whose works were divided by 0.78, the median ratio of the liquids' measured tensions to the calculated surface energies. On 18 pairs, changes were 1.21 J/m² off, against 1.36 for predicting none. All 18 were calculated to wet fully, though 13 were measured at over 90°, perhaps on oxidised faces. Each value is then twice the metal's surface energy, whatever the substrate. With one disputed pair, Cu on TiB₂, the method is no better than predicting no change. The height is unchecked. Those pairs are all on TiB₂, ZrB₂ and HfB₂, so the other borides are unchecked, as are films of Sb, Bi and compounds.", "properties": {"work of adhesion": {"bar": "missed, with an error in a change of 1.21 J/m² where at most 0.45 was allowed, and 55% of signs right where 80% were needed", "least_change_taken_as_resolved": "1.3 J/m²"}}}, "work_of_adhesion_J_per_m2": 3.18, "work_to_part_J_per_m2": 3.18, "work_to_part_before_sides_relax_J_per_m2": 3.31, "work_to_part_by_PET_MAD_J_per_m2": 2.72, "contact_angle_degrees": 44, "metal_surface_energy_J_per_m2": 1.85, "ceramic_surface_energy_mean_of_both_faces_J_per_m2": 2.98, "first_layer_above_highest_ceramic_atom_angstrom": 1.84, "first_layer_to_nearest_ceramic_atom": {"Cu–B": {"least_angstrom": 2.07, "mean_angstrom": 2.13}, "Cu–Ta": {"least_angstrom": 3.34, "mean_angstrom": 3.8}}, "area_angstrom2": 74.2, "film_principal_strains": [0.0199, 0.0199], "angle_as_laid_between_film_shortest_in_plane_bond_and_face_shortest_repeat_degrees": 13.9, "k_mesh": [3, 3, 1], "structure_relaxed_by_PET_MAD": {"cell_angstrom": [[9.259, 0.0, 0.0], [4.629, 8.018, 0.0], [0.0, 0.0, 27.231]], "elements": ["B", "B", "B", "B", "B", "B", "B", "B", "B", "B", "B", "B", "B", "B", "B", "B", "B", "B", "Ta", "Ta", "Ta", "Ta", "Ta", "Ta", "Ta", "Ta", "Ta", "B", "B", "B", "B", "B", "B", "B", "B", "B", "B", "B", "B", "B", "B", "B", "B", "B", "B", "Ta", "Ta", "Ta", "Ta", "Ta", "Ta", "Ta", "Ta", "Ta", "B", "B", "B", "B", "B", "B", "B", "B", "B", "B", "B", "B", "B", "B", "B", "B", "B", "B", "Ta", "Ta", "Ta", "Ta", "Ta", "Ta", "Ta", "Ta", "Ta", "Cu", "Cu", "Cu", "Cu", "Cu", "Cu", "Cu", "Cu", "Cu", "Cu", "Cu", "Cu", "Cu", "Cu", "Cu", "Cu", "Cu", "Cu", "Cu", "Cu", "Cu", "Cu", "Cu", "Cu", "Cu", "Cu", "Cu", "Cu", "Cu", "Cu", "Cu", "Cu", "Cu", "Cu", "Cu", "Cu", "Cu", "Cu", "Cu", "Cu", "Cu", "Cu", "Cu", "Cu", "Cu", "Cu", "Cu", "Cu", "Cu", "Cu", "Cu", "Cu"], "positions_angstrom": [[4.651, 6.232, 13.614], [1.556, 0.903, 13.712], [3.079, 3.559, 13.568], [7.702, 6.244, 13.736], [4.625, 0.852, 13.705], [6.144, 3.538, 13.667], [10.811, 6.238, 13.613], [7.752, 0.886, 13.684], [9.236, 3.6, 13.652], [6.174, 7.135, 13.581], [3.097, 1.787, 13.625], [4.603, 4.444, 13.716], [9.263, 7.107, 13.584], [6.174, 1.743, 13.683], [7.677, 4.459, 13.642], [12.374, 7.112, 13.704], [9.276, 1.82, 13.674], [10.802, 4.462, 13.725], [-0.001, 0.006, 11.995], [1.536, 2.676, 11.99], [3.086, 5.348, 11.986], [3.086, 0.001, 11.986], [4.631, 2.668, 11.991], [6.17, 5.341, 11.988], [6.177, 0.001, 11.995], [7.71, 2.672, 12.009], [9.254, 5.344, 11.987], [4.629, 6.24, 10.33], [1.541, 0.893, 10.334], [3.086, 3.564, 10.329], [7.714, 6.236, 10.336], [4.631, 0.892, 10.333], [6.174, 3.563, 10.33], [10.8, 6.238, 10.33], [7.714, 0.894, 10.33], [9.254, 3.562, 10.33], [6.17, 7.127, 10.329], [3.085, 1.784, 10.331], [4.629, 4.453, 10.334], [9.26, 7.129, 10.329], [6.174, 1.783, 10.329], [7.715, 4.451, 10.329], [12.345, 7.13, 10.333], [9.255, 1.783, 10.33], [10.8, 4.455, 10.334], [0.0, 0.0, 8.665], [1.543, 2.673, 8.665], [3.086, 5.346, 8.665], [3.086, 0.0, 8.665], [4.629, 2.673, 8.665], [6.172, 5.346, 8.665], [6.172, 0.0, 8.665], [7.716, 2.673, 8.665], [9.259, 5.346, 8.665], [4.628, 6.236, 7.003], [1.542, 0.89, 7.003], [3.085, 3.563, 7.003], [7.715, 6.236, 7.003], [4.628, 0.89, 7.003], [6.172, 3.563, 7.003], [10.801, 6.236, 7.003], [7.715, 0.89, 7.003], [9.258, 3.563, 7.003], [6.173, 7.128, 7.002], [3.087, 1.782, 7.002], [4.63, 4.455, 7.002], [9.26, 7.128, 7.002], [6.173, 1.782, 7.002], [7.716, 4.455, 7.002], [12.346, 7.128, 7.002], [9.26, 1.782, 7.002], [10.803, 4.455, 7.002], [4.629, 8.018, 5.5], [1.543, 2.673, 5.5], [3.086, 5.345, 5.5], [7.715, 8.018, 5.5], [4.629, 2.673, 5.5], [6.172, 5.345, 5.5], [10.802, 8.018, 5.5], [7.715, 2.673, 5.5], [9.259, 5.345, 5.5], [13.306, 6.271, 15.623], [15.776, 6.901, 15.625], [9.013, 7.478, 15.619], [16.499, 9.37, 15.633], [11.568, 8.088, 15.55], [9.724, 9.899, 15.585], [12.562, 3.803, 15.62], [14.045, 8.798, 15.555], [12.184, 10.596, 15.382], [5.749, 4.386, 15.607], [14.688, 11.273, 15.581], [8.232, 5.055, 15.602], [10.796, 5.654, 15.633], [13.632, 4.838, 17.648], [6.847, 5.45, 17.645], [9.348, 6.048, 17.644], [7.588, 7.917, 17.655], [11.854, 6.686, 17.64], [10.092, 8.512, 17.634], [17.576, 10.38, 17.641], [14.346, 7.327, 17.634], [12.572, 9.164, 17.601], [10.797, 10.985, 17.614], [15.065, 9.783, 17.637], [8.626, 3.589, 17.61], [11.14, 4.208, 17.644], [4.731, 3.396, 19.675], [7.223, 4.013, 19.675], [9.716, 4.63, 19.675], [7.936, 6.48, 19.675], [12.209, 5.247, 19.675], [10.428, 7.097, 19.675], [8.648, 8.948, 19.675], [14.702, 5.864, 19.675], [12.921, 7.714, 19.675], [11.14, 9.564, 19.675], [15.414, 8.331, 19.675], [13.633, 10.181, 19.675], [16.126, 10.798, 19.675], [13.277, 6.275, 21.731], [15.77, 6.892, 21.731], [9.004, 7.508, 21.731], [16.482, 9.359, 21.731], [11.497, 8.125, 21.731], [9.716, 9.976, 21.731], [12.565, 3.808, 21.731], [13.989, 8.742, 21.731], [12.209, 10.592, 21.731], [5.799, 4.424, 21.731], [14.702, 11.209, 21.731], [8.292, 5.041, 21.731], [10.784, 5.658, 21.731]]}, "structure_relaxed_by_DFT": {"cell_angstrom": [[9.259, 0.0, 0.0], [4.629, 8.018, 0.0], [0.0, 0.0, 27.231]], "elements": ["B", "B", "B", "B", "B", "B", "B", "B", "B", "B", "B", "B", "B", "B", "B", "B", "B", "B", "Ta", "Ta", "Ta", "Ta", "Ta", "Ta", "Ta", "Ta", "Ta", "B", "B", "B", "B", "B", "B", "B", "B", "B", "B", "B", "B", "B", "B", "B", "B", "B", "B", "Ta", "Ta", "Ta", "Ta", "Ta", "Ta", "Ta", "Ta", "Ta", "B", "B", "B", "B", "B", "B", "B", "B", "B", "B", "B", "B", "B", "B", "B", "B", "B", "B", "Ta", "Ta", "Ta", "Ta", "Ta", "Ta", "Ta", "Ta", "Ta", "Cu", "Cu", "Cu", "Cu", "Cu", "Cu", "Cu", "Cu", "Cu", "Cu", "Cu", "Cu", "Cu", "Cu", "Cu", "Cu", "Cu", "Cu", "Cu", "Cu", "Cu", "Cu", "Cu", "Cu", "Cu", "Cu", "Cu", "Cu", "Cu", "Cu", "Cu", "Cu", "Cu", "Cu", "Cu", "Cu", "Cu", "Cu", "Cu", "Cu", "Cu", "Cu", "Cu", "Cu", "Cu", "Cu", "Cu", "Cu", "Cu", "Cu", "Cu", "Cu"], "positions_angstrom": [[4.638, 6.234, 13.569], [1.557, 0.896, 13.685], [3.081, 3.562, 13.533], [7.704, 6.248, 13.713], [4.618, 0.861, 13.674], [6.146, 3.556, 13.623], [10.801, 6.232, 13.574], [7.736, 0.88, 13.641], [9.25, 3.592, 13.604], [6.176, 7.128, 13.545], [3.084, 1.782, 13.583], [4.604, 4.447, 13.692], [9.256, 7.117, 13.543], [6.161, 1.756, 13.636], [7.692, 4.469, 13.599], [12.366, 7.11, 13.674], [9.275, 1.804, 13.626], [10.804, 4.465, 13.702], [-0.002, -0.001, 11.953], [1.542, 2.671, 11.946], [3.084, 5.345, 11.94], [3.084, -0.0, 11.936], [4.628, 2.672, 11.949], [6.172, 5.344, 11.945], [6.171, -0.001, 11.956], [7.713, 2.672, 11.981], [9.258, 5.345, 11.942], [4.628, 6.239, 10.316], [1.541, 0.892, 10.323], [3.087, 3.562, 10.311], [7.714, 6.234, 10.326], [4.632, 0.891, 10.323], [6.176, 3.561, 10.316], [10.8, 6.237, 10.315], [7.714, 0.894, 10.317], [9.254, 3.559, 10.316], [6.17, 7.125, 10.312], [3.084, 1.783, 10.316], [4.63, 4.452, 10.325], [9.261, 7.129, 10.312], [6.175, 1.783, 10.317], [7.716, 4.449, 10.315], [12.345, 7.13, 10.323], [9.253, 1.782, 10.317], [10.8, 4.454, 10.325], [0.0, 0.0, 8.665], [1.543, 2.673, 8.665], [3.086, 5.346, 8.665], [3.086, 0.0, 8.665], [4.629, 2.673, 8.665], [6.172, 5.346, 8.665], [6.172, 0.0, 8.665], [7.716, 2.673, 8.665], [9.259, 5.346, 8.665], [4.628, 6.236, 7.003], [1.542, 0.89, 7.003], [3.085, 3.563, 7.003], [7.715, 6.236, 7.003], [4.628, 0.89, 7.003], [6.172, 3.563, 7.003], [10.801, 6.236, 7.003], [7.715, 0.89, 7.003], [9.258, 3.563, 7.003], [6.173, 7.128, 7.002], [3.087, 1.782, 7.002], [4.63, 4.455, 7.002], [9.26, 7.128, 7.002], [6.173, 1.782, 7.002], [7.716, 4.455, 7.002], [12.346, 7.128, 7.002], [9.26, 1.782, 7.002], [10.803, 4.455, 7.002], [4.629, 8.018, 5.5], [1.543, 2.673, 5.5], [3.086, 5.345, 5.5], [7.715, 8.018, 5.5], [4.629, 2.673, 5.5], [6.172, 5.345, 5.5], [10.802, 8.018, 5.5], [7.715, 2.673, 5.5], [9.259, 5.345, 5.5], [13.342, 6.284, 15.581], [15.774, 6.932, 15.585], [9.034, 7.464, 15.574], [16.523, 9.393, 15.592], [11.635, 8.092, 15.533], [9.757, 9.855, 15.56], [12.555, 3.806, 15.578], [14.075, 8.863, 15.533], [12.182, 10.598, 15.318], [5.725, 4.353, 15.578], [14.664, 11.33, 15.55], [8.18, 5.06, 15.573], [10.81, 5.678, 15.595], [13.63, 4.849, 17.594], [6.831, 5.463, 17.596], [9.347, 6.042, 17.589], [7.602, 7.927, 17.596], [11.867, 6.686, 17.591], [10.108, 8.498, 17.589], [17.598, 10.388, 17.586], [14.352, 7.351, 17.583], [12.584, 9.182, 17.558], [10.808, 10.984, 17.567], [15.087, 9.808, 17.59], [8.621, 3.597, 17.564], [11.15, 4.217, 17.591], [4.738, 3.399, 19.611], [7.231, 4.016, 19.611], [9.724, 4.633, 19.611], [7.943, 6.483, 19.611], [12.216, 5.249, 19.611], [10.436, 7.1, 19.611], [8.656, 8.95, 19.611], [14.709, 5.866, 19.611], [12.929, 7.717, 19.611], [11.148, 9.567, 19.611], [15.422, 8.333, 19.611], [13.641, 10.184, 19.611], [16.134, 10.801, 19.611], [13.285, 6.277, 21.667], [15.778, 6.894, 21.667], [9.012, 7.511, 21.667], [16.49, 9.361, 21.667], [11.504, 8.128, 21.667], [9.724, 9.978, 21.667], [12.573, 3.81, 21.667], [13.997, 8.745, 21.667], [12.217, 10.595, 21.667], [5.807, 4.427, 21.667], [14.709, 11.212, 21.667], [8.299, 5.044, 21.667], [10.792, 5.661, 21.667]]}, "run_times": ["search of a film's placings with PET-MAD (133 atoms): 66 s on 16 vCPUs (AMD EPYC).", "r²SCAN+rVV10 relaxation of a slab, 5 runs (52 to 133 atoms): 28 to 276 s each on 16 vCPUs (AMD EPYC)."]}